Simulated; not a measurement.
{"formula": "La6Sn2Te3Se", "space_group": "C2/m", "property": "orbital make-up of the electronic states", "method": {"name": "r²SCAN+rVV10, with Löwdin's projections of the states", "program": "our DFT code", "known_error": "In our tests on 61 crystals, our DFT code and VASP agreed within 0.05 eV on a centre and 1 point on a share nine times in ten, but another choice of orbitals often changes a share by 10 to 60% of itself, and typically moves a centre by 0.1 eV, or by 0.3 for an early metal's d and 0.7 for a metal's p."}, "notes": ["Our DFT code projects the states on free atoms' orbitals, made orthogonal by Löwdin's method, and our own script averages over energy, so counts and shares are approximate.", "A shell's centre is the mean energy of the middle 80% of its filled states, over all its element's atoms, and its marks are the means around their 10% and 90% points. Its count includes its share of the bonds, so a formally empty shell has one too.", "Energies are from the Fermi level, and states are counted down to −12 eV, or −17 for La 5d, Sn 5s, Sn 5p, Te 5s, Te 5p and Se 4p. A shell may have gaps between its marks, so its centre is a mean and needn't be a level. Weight in a distant band can pull a mark far out, and the centre too.", "Densities of states are of both spins, and are converged to about 5%, except beside narrow peaks and in dips. Those at the Fermi level are averaged over about 0.1 eV, so beside a steep edge they take in its tail.", "The rest of the states lies in shells that aren't named, such as most elements' outer s, or in no orbital, as between the atoms. Most metals' empty p shells aren't projected on, so their neighbours' counts and shares take in part of that weight.", "The d shell of La is wide enough to take in part of the neighbours' states, so its weight in the filled states and at the Fermi level can be too high.", "The f shell of La is empty in the free atom, so its count is mixed in from other states, and its weight in the filled states and at the Fermi level depends much on the projection.", "These states are calculated without spin–orbit coupling, which would split Se 4p, Sn 5p and Te 5p."], "values": {"filled_shells": {"La 5d": {"electrons_per_atom": 2.1, "centre_eV": -2.61, "lower_mark_eV": null, "upper_mark_eV": -0.6}, "La 4f": {"electrons_per_atom": 0.2, "centre_eV": -1.9, "lower_mark_eV": -4.4, "upper_mark_eV": -0.2}, "Sn 5s": {"electrons_per_atom": 1.3, "centre_eV": -6.85, "lower_mark_eV": -7.1, "upper_mark_eV": -6.0}, "Sn 5p": {"electrons_per_atom": 3.0, "centre_eV": -1.34, "lower_mark_eV": -2.2, "upper_mark_eV": -0.9}, "Te 5s": {"electrons_per_atom": 1.6, "centre_eV": -11.94, "lower_mark_eV": -12.1, "upper_mark_eV": -11.9}, "Te 5p": {"electrons_per_atom": 4.4, "centre_eV": -3.67, "lower_mark_eV": -4.4, "upper_mark_eV": -3.0}, "Se 4p": {"electrons_per_atom": 4.5, "centre_eV": -4.21, "lower_mark_eV": -4.8, "upper_mark_eV": -3.5}}, "states_at_the_fermi_level_per_eV_per_atom": 0.37, "mean_states_per_eV_per_atom_in_ranges_from_the_fermi_level": {"−1.5 to 0 eV": 0.59, "−0.3 to 0 eV": 0.32, "0 to 0.3 eV": 0.42, "0 to 1.5 eV": 1.46}, "shares_at_the_fermi_level_percent": {"La 5d": 72, "La 4f": 12, "Sn 5p": 7, "Te 5p": 4, "Se 4p": 1, "the rest": 5}, "states_at_the_fermi_level_per_eV_per_atom_of_its_element": {"La 5d": 0.53, "La 4f": 0.088, "Sn 5s": 0.002, "Sn 5p": 0.15, "Te 5s": 0.002, "Te 5p": 0.059, "Se 4p": 0.037}}, "structure": {"cell": {"a": 19.919, "b": 4.571, "c": 9.117, "beta": 103.69}, "sites": [["La", "4i", 0.162, 0, 0.5873], ["La", "4i", 0.1689, 0, 0.0773], ["La", "4i", 0.4977, 0, 0.2605], ["Sn", "4i", 0.3353, 0, 0.1707], ["Te", "2a", 0, 0, 0], ["Te", "4i", 0.333, 0, 0.6658], ["Se", "2c", 0, 0, 0.5]], "relaxed_in": "r²SCAN+rVV10", "starting_structure": "a calculated one from the Alexandria database"}, "ground_state": {"method": "r²SCAN+rVV10", "program": "our DFT code", "energy_above_hull_meV_per_atom": 19, "magnetic_order": "none"}, "notes_on_the_results": {"notes": ["Part of La 5d lies far down, among the s bands, which pull its lower mark down to −7.3 eV, so that isn't given as a value.", "Within 1.5 eV of the Fermi level the density of states, per eV and atom and averaged over about 0.1 eV, is highest (7.36) at the upper end of that range. Within 1.5 eV of the Fermi level it is lowest (0.14) at −0.60 eV."]}, "run_times": {"this_property": ["Our DFT code, r²SCAN+rVV10 single point with density of states (12 atoms, 256 k-points, 1,800-point k-mesh for the density of states): 2.7 min on 16 vCPUs (AMD EPYC)."]}}